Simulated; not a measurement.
{"formula": "SrCa5Pd6", "space_group": "Immm", "property": "Bader charges", "method": {"name": "r²SCAN, with Bader's analysis of the density", "program": "our DFT code", "known_error": "In our tests on over 100 crystals, our DFT code's and VASP's mean charges of an element differed by 0.01 e in the median, and by about 0.3 e at most, in perchlorates, where our DFT code's match a calculation with all the electrons."}, "notes": ["A Bader charge is not an oxidation state: in a salt it's usually smaller, and in an alloy it also counts how the atoms share the space.", "Our own script averages the atoms' charges, and gives any maximum of the density on a bond between two like atoms of a non-metal or metalloid to those atoms.", "Electrons between the atoms, as in an electride, count as an atom's unless the density has a maximum there."], "values": {"mean_charges_e": {"Sr": 1.28, "Ca": 1.34, "Pd": -1.33}, "mean_basin_volumes_Å3": {"Sr": 18.3, "Ca": 13.6, "Pd": 29.9}}, "structure": {"cell": {"a": 5.026, "b": 7.028, "c": 15.063}, "sites": [["Sr", "2a", 0, 0, 0], ["Ca", "2d", 0.5, 0, 0.5], ["Ca", "4i", 0, 0, 0.3311], ["Ca", "4j", 0.5, 0, 0.1652], ["Pd", "4h", 0, 0.2299, 0.5], ["Pd", "8l", 0, 0.2601, 0.1714]], "relaxed_in": "r²SCAN", "starting_structure": "a calculated one from the Alexandria database"}, "ground_state": {"method": "r²SCAN", "program": "our DFT code", "energy_above_hull_meV_per_atom": 30, "magnetic_order": "none"}, "run_times": {"this_property": ["Our DFT code, r²SCAN single point with Bader charges (12 atoms, 320 k-points): 42 s on 4 vCPUs (AMD EPYC)."]}}